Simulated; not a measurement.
{"material": "amorphous Ta₅₀Cu₅₀", "nominal_atomic_percent": {"Cu": 50, "Ta": 50}, "how_its_cells_were_made": "The learned potential PET-MAD-S 1.6 cooled 6 melts of about 100 atoms (starting temperature 2200 to 2400 K) at 17 to 19 K/ps, with its pressure corrected to DFT's, to 45% of their starting temperature, and then to 300 K in a few ps. VASP, in r²SCAN at one k-point, without spin, then relaxed each glass's atoms and volume at 0 K. So fast a quench leaves more disorder than a real glass has, and the composition may really crystallise or unmix.", "cell": "Number 6 of 6. One cell's values scatter about the glass's.", "atoms_in_the_cell": {"Cu": 50, "Ta": 50}, "structure": {"method": "A learned potential's quench, relaxed in r²SCAN by VASP.", "cubic_cell_side_angstrom": 11.456, "positions_angstrom": {"Cu": [[9.73, 4.37, 3.28], [3.93, 2.76, 5.74], [0.09, 1.79, 6.41], [8.78, 8.31, 4.49], [4.23, 6.44, 0.16], [10.64, 3.78, 5.42], [1.99, 3.42, 9.65], [1.93, 1.89, 0.52], [6.5, 2.09, 1.99], [7.93, 0.34, 2.96], [9.26, 6.8, 11.07], [4.22, 1.43, 1.54], [3.65, 5.67, 2.61], [11.32, 3.1, 11.22], [4.99, 4.17, 1.13], [2.32, 2.22, 7.43], [5.38, 4.61, 6.58], [8.51, 9.55, 2.55], [4.63, 9.17, 5.43], [10.68, 5.8, 7.15], [9.65, 10.63, 4.85], [3.92, 2.7, 11.02], [8.72, 7.08, 6.63], [1.61, 3.5, 5.29], [5.96, 6.35, 2.09], [4.27, 7.43, 9.05], [10.41, 1.48, 4.36], [2.06, 11.39, 7.76], [2.29, 9.63, 6.14], [2.88, 8.39, 10.84], [3.53, 9.83, 8.77], [8.8, 5.83, 8.79], [8.99, 4.34, 10.81], [5.79, 9.28, 7.74], [1.64, 0.49, 2.46], [1.25, 5.99, 5.99], [0.74, 10.2, 4.2], [3.95, 7.16, 6.59], [6.33, 8.69, 3.44], [10.15, 6.16, 4.69], [5.23, 0.55, 10.74], [2.69, 0.91, 9.82], [1.93, 6.98, 1.58], [3.39, 5.2, 5.01], [8.8, 6.88, 2.21], [9.89, 3.53, 8.11], [4.93, 6.91, 4.33], [2.43, 5.99, 9.93], [6.67, 8.07, 5.78], [0.64, 3.91, 7.5]], "Ta": [[11.19, 0.47, 0.07], [2.07, 0.9, 5.05], [6.89, 10.88, 5.24], [8.26, 4.48, 6.28], [6.41, 2.15, 6.31], [10.05, 9.26, 0.2], [9.03, 1.17, 6.95], [3.51, 10.43, 3.54], [8.04, 2.59, 4.14], [5.64, 4.05, 3.9], [6.74, 5.99, 10.7], [3.04, 3.08, 3.11], [4.63, 2.25, 8.54], [6.64, 2.64, 10.97], [5.81, 10.76, 1.81], [1.25, 9.53, 1.47], [8.5, 9.64, 7.01], [4.4, 0.02, 6.71], [5.18, 1.09, 4.07], [0.49, 7.43, 11.01], [2.96, 4.88, 7.61], [9.26, 2.22, 1.44], [7.66, 4.47, 1.69], [10.4, 8.12, 8.7], [4.17, 8.43, 1.8], [11.19, 8.2, 5.74], [10.45, 11.21, 2.46], [11.36, 5.25, 9.62], [11.29, 10.59, 7.0], [7.96, 11.17, 0.05], [5.42, 9.43, 10.56], [7.21, 3.61, 8.56], [9.11, 1.94, 10.0], [7.79, 8.64, 9.58], [0.37, 2.81, 2.54], [4.75, 4.73, 9.57], [2.04, 4.52, 0.66], [7.16, 8.32, 0.87], [6.88, 0.2, 8.62], [1.63, 7.79, 8.08], [7.46, 6.03, 4.26], [10.8, 5.3, 1.15], [1.09, 5.37, 3.43], [0.17, 1.42, 8.95], [2.29, 7.87, 4.15], [3.22, 10.81, 0.37], [9.64, 10.83, 9.26], [0.94, 10.03, 9.81], [11.03, 8.03, 2.83], [6.41, 6.51, 7.91]]}}, "density": {"method": "The volume that VASP's r²SCAN gave after the learned potential's quench.", "known_error": "Against 31 measured amorphous metals it was 3% high on average, and its root-mean-square error in a change was 9%.", "g_per_cm3": 13.5}, "resistivity": {"method": "Calculated by the Kubo–Greenwood formula, in r²SCAN without spin, by our plane-wave PAW DFT code, at 500 eV on a shifted 3×3×3 mesh. The formula's delta function is broadened to a half-width of 0.1 eV at 1/e of its height. The conductivity is averaged over the axes. The structure is VASP's relaxed one, with no thermal motion, so the temperature enters only by the Fermi function. Spin–orbit coupling, localisation beyond the cell, and a real sample's impurities, voids and surfaces are left out.", "known_error": "It narrowly missed our bar on 93 measured amorphous metals with under 40% of Mn, Fe and Co. It was about 10% low on average, and the root-mean-square error of the logarithm was 26% (32% among films), against 53% for one constant. By a split made afterwards, the 71 that are based on transition metals give 21% against 28%, with 83% of clearly different pairs in the right order, where our bar is 85%. All ten that measure over 300 µΩ cm came out at 0.4 to 0.7 of that. Only one of the 93 held nitrogen, and none was a boride or phosphide of an early transition metal.", "cautions": ["Some of these results are doubtful; see the notes after them."], "at_300_k_microohm_cm": 162.0, "at_other_broadenings_microohm_cm": {"0.05 eV": 159.0, "0.2 eV": 157.0, "0.4 eV": 150.0}, "notes_on_the_results": {"cautions": ["In this cell, the program found no broadening at which the conductivity is level at 300 K.", "Among the checked alloys that were calculated at 100 to 200 µΩ cm, one constant did as well as this method (22%), so a small difference from another such alloy may not be real."]}}, "density_of_states": {"method": "Our sums over the same levels, in r²SCAN without spin, by our plane-wave PAW DFT code, each broadened by exp(−x²/s²) with s = 0.15 eV, and counting both spins.", "known_error": "It wasn't checked against measurements. A measured Sommerfeld coefficient is larger than the bare one, by the electrons' coupling to vibrations and spins.", "at_the_fermi_level_per_ev_and_atom": 0.65}, "run_times": ["r²SCAN ground state and Kubo–Greenwood sums in our DFT code (100 atoms): 339 s on 16 vCPUs (AMD EPYC)."]}